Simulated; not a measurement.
{"formula": "CrRh2Zn", "space_group": "P4/mmm", "property": "relaxed structure and formation energy", "method": {"name": "r²SCAN", "program": "dft", "known_error": "On magnetic metals in our tests, it missed measured formation enthalpies by 0.08 eV per atom and volumes by 2% on average. Its competing phases and elements may have used any of our builds. Put on one zero, their energies agreed within 0.13 meV per atom in nine of ten, but about one magnetic run in fifty ended in another state."}, "notes": ["A learned potential took the relaxation's first steps, and DFT finished it. No distortion of lower symmetry was looked for, except any that an order of spins or orbitals brings, so the crystal may be unstable against one.", "The hull is built from a list of measured and predicted phases of these elements, in the same method. Most of those were relaxed by a learned potential and then loosely by DFT, which in a few left the potential's cell as it was.", "In our tests the cohesive energies of 22 transition metals missed by 0.4 eV per atom on average, and a compound carries its elements' errors in proportion.", "The states at the Fermi level are averaged over about 0.1 eV.", "The formation energy is relative to antiferromagnetic bcc Cr, fcc Rh and hcp Zn.", "r²SCAN puts the magnetic metals Cr, Fe and Co too low in energy beside many of their compounds, so one that has been made can seem unstable, most of all where that element is among its competing phases. In our tests, the formation energies of CoSb, Co₂P, Zr₂Co, HfCo₂, FeGe, FeSi and Cr₃Si lay about 0.1 to 0.2 eV per atom above measured ones, but those of Pt's alloys with Cr or Fe (CrPt₃, FePt, FePt₃ and Fe₃Pt) lay about as far below.", "r²SCAN can give a metal moments that are too large, or that the real one lacks, and can choose the wrong order."], "caution": "Some of these results are doubtful; see the notes after them.", "values": {"formation_energy_eV_per_atom": -0.312, "energy_above_hull_meV_per_atom": 12, "cohesive_energy_eV_per_atom": 4.27, "band_gap_eV": 0.0, "states_at_fermi_level_per_eV_per_atom": 0.58, "unenhanced_sommerfeld_coefficient_mJ_per_K2_per_mol_of_atoms": 1.37, "density_g_per_cm3": 9.98, "volume_Å3_per_atom": 13.45, "magnetic_order": "antiferromagnetic", "kind_of_order_is_decided_in_this_method": true, "net_moment_μB_per_formula_unit": 0.0, "dimensions_of_bonding": 3, "is_polar": false, "nearest_neighbours_Å": {"Cr–Rh": 2.59, "Rh–Zn": 2.6}, "neighbours": {"Cr": "8 Rh at 2.59 Å, 2 Zn at 2.98 Å and 4 Cr at 3.00 Å", "Rh": "4 Cr at 2.59 Å, 4 Zn at 2.60 Å and 6 Rh (1 at 2.95, 4 at 3.00 and 1 at 3.01 Å)", "Zn": "8 Rh at 2.60 Å, 2 Cr at 2.98 Å and 4 Zn at 3.00 Å"}, "lowest_mixture_of_other_formulas": [{"formula": "CrRh3Zn2", "space_group": "Cmmm", "share_of_atoms": 0.75, "formation_energy_eV_per_atom": -0.377, "structure_is_by_analogy": true}, {"formula": "CrRh", "space_group": "P4/mmm", "share_of_atoms": 0.25, "formation_energy_eV_per_atom": -0.15, "structure_is_by_analogy": true}], "energy_above_that_mixture_meV_per_atom": 8}, "structure": {"cell": {"a": 3.003, "c": 5.965}, "sites": [["Cr", "1a", 0, 0, 0], ["Rh", "2h", 0.5, 0.5, 0.2475], ["Zn", "1b", 0, 0, 0.5]], "relaxed_in": "r²SCAN", "before_relaxation": {"source": "a guess, made by putting other elements into a known structure and scaling its cell", "space_group": "P4/mmm", "cell": {"a": 2.729, "c": 7.159}, "sites": [["Cr", "1a", 0, 0, 0], ["Rh", "2h", 0.5, 0.5, 0.2352], ["Zn", "1b", 0, 0, 0.5]]}}, "notes_on_the_results": {"notes": ["The crystal's relaxation moved far from the starting structure.", "The crystal lies 12 meV per atom above another structure of this formula, one built by analogy in space group Fm-3m. That structure has a formation energy of −0.324 eV per atom and 13.4 Å³ per atom, and is listed with 4 atoms in its primitive cell. On its own mesh of k-points, that structure's gap is zero in r²SCAN.", "In its magnetic order, a distortion strains the crystal by up to 1.7%, which is averaged out in the structure that is given."]}, "run_times": {"relaxation_and_ground_state": ["The learned potential PET-OMat, first guess at the structure, which DFT may not use (4 atoms): 7 s on 4 vCPUs (AMD EPYC).", "r²SCAN single point, 17 runs: from 6 s (4 atoms, 810 k-points, light settings) to 23 s (8 atoms, 400 k-points, spin-polarised, light settings) on 4 vCPUs (Intel Xeon), summing to 3.9 min.", "r²SCAN single point, 2 runs (spin-polarised): 11 s (8 atoms, 792 k-points) and 18 s (16 atoms, 250 k-points, light settings) on 16 vCPUs (Intel Xeon).", "r²SCAN relaxation, 2 runs (4 atoms, spin-polarised): 21 s (648 k-points, 5 steps) and 41 s (726 k-points, 12 steps) on 4 vCPUs (Intel Xeon).", "r²SCAN relaxation, 2 runs (spin-polarised, 7 steps): 21 s (8 atoms, 360 k-points) and 25 s (4 atoms, 3,872 k-points) on 16 vCPUs (Intel Xeon).", "r²SCAN single point with band energies (8 atoms, 792 k-points, bands at 328 k-points, spin-polarised): 44 s on 16 vCPUs (Intel Xeon).", "Together these used 52 vCPU-minutes."]}}